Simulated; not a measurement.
{"formula": "SrRuO4F", "space_group": "C2/m", "property": "band gap and magnetic moments under pressure", "method": {"name": "r²SCAN, from cells of slightly less and more volume with the shape and atoms relaxed, at 0 K", "program": "dft", "known_error": "In our tests of r²SCAN on nine mostly stiff crystals without moments, the gap's dE/d ln V was on average 1.0 eV from the measured one and its dE/dP 7 meV per GPa, though a soft crystal's error per GPa can be many times that, and those tests say nothing of a magnet's slopes."}, "notes": ["The remaining notes are on the crystal's structure and ground state.", "r²SCAN can choose the wrong magnetic order, or give one to a crystal that really has none."], "caution": "Some of these results are doubtful; see the notes after them.", "values": {"gap_slope_with_pressure_meV_per_GPa": 20.3, "gap_slope_with_log_volume_eV": -0.7, "least_direct_gap_slope_with_log_volume_eV": -1.05, "log_moment_slope_with_log_volume": 0.0, "hydrostatic_bulk_modulus_GPa": 34.6}, "structure": {"cell": {"a": 8.531, "b": 7.898, "c": 7.286, "beta": 99.05}, "sites": [["Sr", "4i", 0.1995, 0, 0.1509], ["Ru", "4i", 0.3238, 0, 0.7306], ["O", "4i", 0.2156, 0, 0.5131], ["O", "4i", 0.4826, 0, 0.3159], ["O", "8j", 0.1681, 0.3215, 0.128], ["F", "4i", 0.0748, 0, 0.8254]], "relaxed_in": "r²SCAN", "starting_structure": "a calculated one from the Alexandria database"}, "ground_state": {"method": "r²SCAN", "program": "dft", "energy_above_hull_meV_per_atom": 147, "band_gap_eV": 0.32, "magnetic_order": "antiferromagnetic"}, "notes_on_the_results": {"notes": ["With 1% less and more volume (steps of 0.01 in ln V), and the shape and atoms relaxed, in the same magnetic order, the pressure changes by +0.36 and −0.33 GPa, which is a bulk modulus of 34.6 GPa. Each 1% of volume changes a by 0.43%, b by 0.34% and c by 0.23%, and the angles too.", "The r²SCAN gap changes by +7 meV when squeezed and by −7 meV when stretched, so dE/d ln V is −0.70 eV and dE/dP is 20.3 meV per GPa.", "The least direct gap changes by +11 meV when squeezed and by −10 meV when stretched, so its dE/d ln V is −1.05 eV and its dE/dP is 30.3 meV per GPa.", "The integral of the spin density's size, which is 0.16 μB per atom, changes by −0.01% when squeezed and by −0.01% when stretched, so d ln m/d ln V is 0.00.", "Its elastic constants didn't settle whether the structure is mechanically stable, and these results are for it with its symmetry kept.", "A slope of under 1 eV in the volume is within the method's error, so even its sign is unsure.", "The remaining notes are on the crystal's structure and ground state.", "The crystal's relaxation moved far from the starting structure.", "Against the structure on which the magnetic orders were first compared, the lowest one's relaxation strains the crystal by up to 1.4% and shifts atoms by up to 0.09 Å.", "Without a U, the gap in r²SCAN of a compound with moments on an open d shell can be several times too narrow.", "The ground state leaves out spin–orbit coupling, which is strong on Ru, and can change or remove the moments, and with them the order and any gap."]}, "run_times": {"this_property": ["r²SCAN relaxation in a fixed cell, 7 runs (28 atoms, 90 k-points, spin-polarised): from 58 s to 5.0 min (both of those: 6 steps) on 16 vCPUs, summing to 17 min.", "r²SCAN single point with band energies, 3 runs (28 atoms, 90 k-points, bands at 34 k-points, spin-polarised): 32 to 82 s each on 16 vCPUs (Intel Xeon), summing to 2.9 min.", "Together these used 5.3 vCPU-hours."]}}